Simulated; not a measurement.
{"formula": "Rb2Ag2HgCl6", "space_group": "R-3m", "property": "refractive index and optical absorption", "method": {"name": "r²SCAN+rVV10 by independent particles, moved to HSE06's gap, without excitons, local fields, phonons or spin–orbit coupling", "program": "dft", "known_error": "In our tests on 54 crystals with direct gaps over 1.2 eV, it missed the refractive index measured below the gap by 3% on average, while Abbe numbers were about a quarter too high, and absorption near the edge was often only half the measured."}, "notes": ["If p, d or f levels of Hg form a band edge, spin–orbit coupling mixes them, which can brighten a weak or forbidden transition, though not one that parity forbids, and can shrink the spread between polarisations.", "The onsets share the error of HSE06's gap. In our tests on 80 compounds of Cu or Ag, HSE06 missed the measured gap by 0.35 eV on average, and was usually too narrow.", "The remaining notes are on the crystal's structure and ground state.", "r²SCAN+rVV10 puts Cu's and Ag's filled d levels too high, so such a compound's gap is typically 1 to 2 eV too narrow, and can close."], "caution": "Some of these results are doubtful; see the notes after them.", "values": {"refractive_index_at_long_wavelengths": 1.83, "electronic_permittivity": 3.35, "refractive_index_at_589_nm": 1.91, "refractive_index_at_589_nm_by_polarisation": {"across c": 1.95, "along c": 1.84}, "birefringence_at_long_wavelengths": 0.065, "birefringence_at_589_nm": 0.105, "abbe_number": null, "onset_of_direct_absorption_at_1_per_μm_eV": 2.59, "onset_above_band_gap_eV": 0.33, "onset_of_direct_absorption_at_10_per_μm_eV": 3.93, "direct_absorption_at_589_nm_per_μm": 0, "efficiency_of_an_ideal_solar_cell_0.5_μm_thick_by_direct_absorption_percent": 9.4}, "structure": {"cell": {"a": 7.779, "c": 18.977}, "sites": [["Rb", "6c", 0, 0, 0.2284], ["Ag", "6c", 0, 0, 0.4252], ["Hg", "3a", 0, 0, 0], ["Cl", "18h", 0.1518, 0.8482, 0.0889]], "relaxed_in": "r²SCAN+rVV10", "starting_structure": "a calculated one from the Alexandria database"}, "ground_state": {"method": "r²SCAN+rVV10", "program": "dft", "energy_above_hull_meV_per_atom": 105, "magnetic_order": "none"}, "notes_on_the_results": {"notes": ["Every transition is moved up by 0.86 eV, which makes the least direct gap 2.26 eV, as in HSE06. That is also its band gap.", "The transition across r²SCAN+rVV10's least direct gap, at Γ, is forbidden or nearly so: its Kane energy 2|p|²/m is under 0.01 eV. The first transition at that point whose mean Kane energy is 1 eV or more lies 0.32 eV higher.", "Direct absorption that is under 1 per μm, but can still matter in a thick piece, begins at the least direct gap of 2.26 eV.", "Some polarisation reaches 1 per μm at 2.58 eV, and at 3.31 eV all of them do, a spread of 0.73 eV. By axis, it is first reached at 2.58 eV across c and 3.31 eV along c.", "Up to 9 eV, the mean ε₂, smoothed by 0.1 eV, has peaks of 1.6 at 4.5 eV, 2.5 at 5.5 eV and 1.7 at 6.3 eV.", "The mean index rises by 0.1262 from 656 to 486 nm, for an Abbe number of 7.2, which doesn't count, since the crystal absorbs at or near those wavelengths.", "Sunlight (AM1.5G) offers 9.6 mA/cm² above the band gap of 2.26 eV, of which a film 500 nm thick on a mirror, with no reflection at its front, absorbs 5.3. With only the radiative loss of a perfect absorber with that gap, a film's efficiency would be 9.4%.", "Spin–orbit coupling, which is left out, narrows the least direct gap by 0.07 eV, and may move the onsets by as much."]}, "run_times": {"this_property": ["HSE06 single point (11 atoms, 4×4×4 k-mesh): 17 s on 16 vCPUs (Intel Xeon).", "r²SCAN+rVV10 single point with independent-particle optics (11 atoms, 4×4×4 k-mesh, 118 bands, k·p interpolation between the k-points): 66 s on 4 vCPUs (Intel Xeon).", "r²SCAN+rVV10 single point with independent-particle optics (11 atoms, 4×4×4 k-mesh, 1 k-point for the optics, 18 empty bands): 55 s on 4 vCPUs (Intel Xeon).", "Together these used 13 vCPU-minutes."]}}